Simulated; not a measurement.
{"formula": "LiUAsN", "space_group": "P4/nmm", "property": "magnetic ground state among collinear orders", "method": {"name": "r²SCAN", "program": "dft", "known_error": "On compounds of Ce, Yb and the actinides in our tests, it told rightly whether a magnet has a net moment or is an antiferromagnet in 29 of 41, and gave moments to 30 of 43 that have no magnetic order. Its competing phases and elements may have used any of our builds. Put on one zero, their energies agreed within 0.13 meV per atom in nine of ten, but about one magnetic run in fifty ended in another state."}, "notes": ["The moments are spins alone, and a site's is that within a sphere whose radius is about 0.4 of its atom's shortest bond.", "The values with spin–orbit coupling rest on a further run, with no atom moved and the spins started along c. All the others leave it out. A small change in an actinide's spin doesn't show that the coupling matters little.", "The polarisation is averaged over about 0.1 eV.", "A partly filled 5f shell has several states in r²SCAN, and a calculation can end in one that is up to 0.1 eV per atom above the lowest, with another gap and another ranking of the magnetic orders. In our tests, r²SCAN's volumes for metals with moments on uranium ran from 4% too small to 7% too large. In our tests against measurement, r²SCAN bound U₂N₃ too strongly, by 0.12 to 0.15 eV per atom, though it had UN's formation energy right.", "The moments on uranium are the spins alone, without the orbital moment, which opposes the spin and is usually as large or larger. The real moments on uranium, and their order, may be quite different, and in many such metals they vanish.", "r²SCAN can give a metal moments that are too large, or that the real one lacks, and can choose the wrong order."], "caution": "Some of these results are doubtful; see the notes after them.", "structure": {"origin_choice": 2, "cell": {"a": 3.826, "c": 8.821}, "sites": [["Li", "2a", 0.75, 0.25, 0], ["U", "2c", 0.25, 0.25, 0.3647], ["As", "2c", 0.25, 0.25, 0.8071], ["N", "2b", 0.75, 0.25, 0.5]], "relaxed_in": "r²SCAN", "starting_structure": "a calculated one from the Alexandria database"}, "values": {"magnetic_order": "ferromagnetic", "kind_of_order_is_decided_in_this_method": true, "net_moment_μB_per_formula_unit": 1.0, "magnetisation_T": 0.18, "site_moments_μB": {"U": 1.07, "As": -0.14, "N": -0.13}, "spin_polarisation_at_fermi_level_percent": 98, "with_spin_orbit": {"sizes_of_spin_moments_μB": {"U": 0.9}, "net_spin_moment_μB_per_formula_unit": 0.87}, "without_it_on_the_same_k_points": {"sizes_of_spin_moments_μB": {"U": 1.07}, "net_spin_moment_μB_per_formula_unit": 1.0}, "list_of_orders": [{"order": "parallel spins", "energy_meV_per_magnetic_atom": 0}, {"order": "spins opposed in none of the U–U pairs at 3.61 Å and all at 6.98 Å", "energy_meV_per_magnetic_atom": 17.9}, {"order": "spins opposed in 1/4 of the U–U pairs at 3.61 Å and 3/4 at 6.98 Å", "energy_meV_per_magnetic_atom": 41}, {"order": "spins opposed in 1/4 of the U–U pairs at 3.61 Å and 1/4 at 6.98 Å", "energy_meV_per_magnetic_atom": 46}, {"order": "spins opposed in all of the U–U pairs at 3.61 Å and none at 6.98 Å", "energy_meV_per_magnetic_atom": 69}]}, "ground_state": {"method": "r²SCAN", "program": "dft", "energy_above_hull_meV_per_atom": 1}, "notes_on_the_results": {"notes": ["By their coarse meshes of k-points, the list's energies can be several meV off.", "This is the lowest state found from nine collinear starts. The list's distances and energies, per U, are from rougher runs with fewer k-points, on the structure relaxed from parallel spins. With the full k-points, and relaxed only where that promised a gain, the best other state lies 17.5 meV per U higher. The list leaves out further states, from +70 up.", "The minority spin has a gap of 0.60 eV, with the Fermi level within 0.05 eV of its lower edge. DFT can miss strong correlation in the 5f bands of uranium, so the real states at the Fermi level may be quite different.", "Spin–orbit coupling takes the ground state's density of states at the Fermi level from 0.44 to 0.53 per eV per atom."]}}